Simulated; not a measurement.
{"material": "amorphous SiO₂/largely crystalline HfO₂ with an oxide layer of 50% Nd and 50% Sc", "family": "dipole layers between amorphous silica and largely crystalline hafnia", "design": {"dopant": "Sc", "codopant": "Nd", "share": 50}, "added_cations_1e14_per_cm2": {"Nd": 3.63, "Sc": 3.63}, "method": "Learned potentials made this structure. NEP89 quenched the two films, and PET-MAD relaxed them, and then, with every mass set to 25 u, melted the middle of the stack at 5000 K, held it at 3200 K for 4.5 ps, cooled it to 1400 K in 9 ps and then to 100 K, and relaxed it. r²SCAN in our DFT code at 500 eV (PAW, Γ point, dipole correction) then relaxed it for up to 12 steps, towards 0.12 eV/Å. Atoms tagged 0 stayed where the potentials put them, and those tagged 2 moved as one body. The undoped stacks' and crystalline oxides' values were calculated beforehand in our DFT code, with the same PAW files. A threshold shift is the vacuum step of a blank, which is the same stack with a layer of HfO₂, less this stack's. The learned potential is poor for open 4f shells, so it melted La in place of Nd, and only the DFT relaxation tells the two apart. There Nd is trivalent, with its 4f electrons held in the core, so their levels are left out of the gap.", "check_against_measurements": "This method missed its check: for six elements, differences between mean shifts were 0.32 V off, where 0.25 was allowed and predicting no change gives 0.44. That supports a large change's direction, and not its size. The other quantities are unchecked. No measured shift was compared for Nd. Measured with Sc alone, in other stacks: −0.05 V for a whole film of its oxide, with fixed charge taken out (Adachi et al., ECS Transactions 11(4), 157, 2007).", "limits": "There is no silicon channel, gate metal or fixed charge, and the layer was put at the interface by hand. The potentials have no explicit long-range electrostatics. PET-MAD's energies favour large dipoles more than r²SCAN's do, so it probably exaggerates differences between layers. The slab's free faces can set its gap. The melt's height is fixed by an assumed volume for each oxide, which the added thickness mostly repeats.", "note": "This is one small glass. Its step scatters from glass to glass by 0.6 to 1.2 V, depending on the layer, so only the mean of many is a prediction. A state's shares are as our DFT code divides it among the atoms, and another division would give other shares.", "caution": "Some of these results are doubtful; see the notes after them.", "zero_of_the_shifts": "The blank only adds HfO₂ to HfO₂, which should shift nothing, yet its vacuum step lies 0.26 ± 0.05 V from that of the stack with no layer, for an unknown cause. So the zero of these shifts is unsure by about that much, and those from the blank were mostly more negative than the measured ones.", "threshold_shift_of_all_cells_V": {"mean": -0.433, "standard_error": 0.063, "cells": 128, "mean_from_the_stack_with_no_layer": -0.168}, "r2SCAN": {"vacuum_step_hafnia_less_silica_eV": -0.525, "slab_gap_eV": 4.293, "highest_filled_state_shares": {"O": 0.95, "Si": 0.0, "Hf": 0.04, "Nd": 0.0, "Sc": 0.0}, "lowest_empty_state_shares": {"O": 0.67, "Si": 0.24, "Hf": 0.01, "Nd": 0.04, "Sc": 0.03}, "threshold_shift_V": -0.45, "largest_force_left_eV_per_angstrom": 0.107, "dopants": {"Nd": {"effective_coordination_number": 4.58, "oxygen_bond_angstrom": 2.364, "share_of_its_oxygens_on_Si": 0.33, "share_of_its_oxygens_on_Hf": 0.6}, "Sc": {"effective_coordination_number": 4.67, "oxygen_bond_angstrom": 2.049, "share_of_its_oxygens_on_Si": 0.41, "share_of_its_oxygens_on_Hf": 0.59}}, "Si_O_Si_bridges": 43, "oxygens_on_one_Si": 10, "O_O_bonds": 0}, "structure_from_the_learned_potentials": {"cell_angstrom": [10.5, 10.5, 29.0], "elements": "O O O O O O Si O Si Si Si O O O O O Si Si Si O O O O O O Si Si Si O O O Si O O O O Si O O O O Si O O O O Si Si O O Si Si O O Si O O O O O Si Si Si Si O O O Si O O O Si O O Hf O O Hf O Hf O O O Hf O Hf O O O O Hf O Hf Hf Hf Hf O O O O O O Hf O O O Hf O Hf O O O O Hf O O Hf Hf O O O Hf O O Hf O Hf O O O Hf Hf O O O Hf Hf O O O O Hf O O Nd O O O O O O Sc Nd O O O Nd Sc Nd Sc O O O Sc", "tags": "10111001101101000101001001100010000101111001000010001111001111100101010121112212222122111221211121121122211112112222121221122112211122122111222111111111111111111111", "positions_angstrom": [[8.115, 2.762, 9.618], [5.072, 6.774, 6.443], [5.141, 6.632, 10.038], [8.226, 4.429, 11.611], [1.684, 8.094, 11.822], [7.881, 7.636, 6.105], [1.552, 8.604, 6.448], [7.411, 7.344, 10.98], [4.037, 5.473, 9.802], [4.148, 9.952, 6.28], [9.053, 10.235, 13.064], [4.458, 4.033, 10.402], [2.979, 3.093, 6.35], [3.77, 2.204, 12.37], [3.766, 5.393, 8.172], [9.77, 1.144, 8.537], [4.413, 2.364, 6.581], [7.5, 7.466, 12.622], [8.202, 1.289, 8.941], [6.172, 2.532, 11.595], [1.189, 4.68, 7.932], [5.832, 3.13, 6.273], [2.61, 10.359, 12.268], [2.469, 7.542, 7.312], [9.342, 5.638, 5.384], [1.424, 6.579, 11.241], [3.93, 0.686, 11.807], [9.357, 4.074, 5.831], [6.7, 7.83, 8.297], [0.802, 9.751, 7.311], [0.893, 6.792, 9.752], [0.252, 5.694, 8.793], [4.373, 0.968, 5.733], [9.897, 6.681, 7.792], [2.63, 5.498, 5.849], [7.31, 5.358, 9.285], [3.447, 0.871, 8.734], [8.057, 0.896, 12.484], [0.674, 5.699, 12.31], [5.457, 0.137, 12.094], [9.72, 4.331, 16.354], [7.42, 2.819, 6.553], [1.883, 1.278, 8.551], [6.891, 1.5, 16.383], [0.444, 3.66, 5.743], [4.423, 2.023, 8.17], [1.805, 4.212, 6.475], [0.62, 0.262, 8.551], [8.262, 8.868, 12.797], [3.784, 10.035, 7.873], [9.432, 7.019, 6.252], [6.34, 7.835, 6.719], [6.052, 7.504, 13.377], [9.856, 4.719, 9.672], [6.705, 6.823, 9.616], [2.936, 5.984, 10.944], [8.34, 2.939, 5.145], [7.462, 1.465, 7.486], [1.512, 2.833, 15.335], [3.854, 0.616, 10.225], [4.817, 3.415, 11.885], [8.331, 4.298, 10.031], [10.4, 3.049, 15.55], [3.541, 6.37, 6.898], [8.438, 3.956, 7.229], [7.316, 0.448, 10.037], [2.795, 9.296, 5.575], [6.771, 1.014, 11.527], [5.598, 9.187, 6.155], [10.492, 10.188, 12.305], [0.24, 7.899, 5.708], [1.284, 9.666, 11.535], [7.866, 3.144, 21.837], [9.055, 6.534, 18.22], [2.242, 6.78, 19.736], [3.599, 3.676, 17.877], [7.865, 10.145, 21.837], [4.027, 1.39, 22.334], [0.904, 3.073, 18.194], [1.362, 6.639, 23.429], [7.909, 1.392, 23.794], [10.394, 6.641, 22.035], [10.393, 3.141, 22.037], [7.483, 3.119, 19.857], [2.656, 4.89, 23.805], [1.362, 3.139, 23.43], [1.114, 8.438, 19.846], [8.979, 8.403, 20.053], [8.97, 1.432, 20.268], [7.909, 4.892, 23.792], [6.616, 3.139, 23.424], [3.738, 8.453, 20.175], [9.279, 4.89, 22.322], [2.399, 3.186, 19.534], [5.027, 4.967, 18.61], [7.476, 10.154, 19.774], [0.216, 1.39, 23.85], [1.258, 1.356, 19.998], [3.258, 9.378, 17.822], [5.47, 1.389, 23.855], [9.619, 3.211, 14.135], [8.832, 10.39, 18.276], [1.362, 10.139, 23.43], [0.215, 4.891, 23.851], [2.616, 6.643, 21.848], [6.469, 8.374, 19.974], [5.035, 8.34, 18.467], [6.416, 1.378, 19.864], [10.006, 8.397, 18.184], [10.392, 10.139, 22.038], [3.675, 6.596, 18.278], [9.915, 1.676, 16.422], [5.14, 10.14, 22.042], [6.616, 6.639, 23.423], [2.657, 1.393, 23.806], [5.469, 8.389, 23.855], [5.176, 1.407, 17.926], [9.279, 1.39, 22.322], [8.741, 3.096, 18.32], [2.614, 3.144, 21.846], [7.867, 6.644, 21.837], [7.705, 6.614, 19.755], [3.777, 4.813, 20.211], [2.657, 8.392, 23.804], [4.029, 8.389, 22.332], [8.988, 4.871, 20.208], [2.892, 7.544, 16.449], [5.469, 4.89, 23.855], [7.908, 8.391, 23.791], [6.295, 6.612, 18.197], [2.306, 10.091, 19.571], [10.227, 1.473, 18.635], [0.215, 8.388, 23.852], [5.14, 3.14, 22.042], [4.972, 7.897, 16.381], [6.616, 10.138, 23.424], [9.28, 8.39, 22.321], [4.664, 4.518, 13.047], [3.709, 1.351, 19.456], [6.035, 10.074, 18.11], [5.141, 6.639, 22.04], [4.027, 4.889, 22.333], [2.614, 10.146, 21.848], [1.261, 5.069, 19.638], [3.892, 6.947, 13.29], [6.141, 3.235, 18.179], [1.159, 7.273, 17.556], [2.52, 8.769, 14.967], [8.7, 8.571, 16.57], [3.178, 5.963, 15.2], [6.453, 4.909, 20.067], [10.126, 4.751, 18.4], [7.08, 6.91, 15.848], [0.839, 10.286, 17.956], [0.934, 9.931, 9.964], [8.321, 6.401, 13.548], [3.752, 3.667, 15.384], [9.465, 4.835, 13.0], [1.948, 0.327, 15.868], [7.592, 3.334, 16.571], [3.939, 1.417, 16.319], [6.247, 4.706, 16.036], [9.378, 10.453, 14.589], [8.386, 0.118, 16.266]]}, "structure_after_r2SCAN": {"cell_angstrom": [10.5, 10.5, 29.0], "elements": "O O O O O O Si O Si Si Si O O O O O Si Si Si O O O O O O Si Si Si O O O Si O O O O Si O O O O Si O O O O Si Si O O Si Si O O Si O O O O O Si Si Si Si O O O Si O O O Si O O Hf O O Hf O Hf O O O Hf O Hf O O O O Hf O Hf Hf Hf Hf O O O O O O Hf O O O Hf O Hf O O O O Hf O O Hf Hf O O O Hf O O Hf O Hf O O O Hf Hf O O O Hf Hf O O O O Hf O O Nd O O O O O O Sc Nd O O O Nd Sc Nd Sc O O O Sc", "tags": "10111001101101000101001001100010000101111001000010001111001111100101010121112212222122111221211121121122211112112222121221122112211122122111222111111111111111111111", "positions_angstrom": [[8.14, 2.761, 9.618], [5.072, 6.774, 6.443], [5.226, 6.614, 10.065], [8.253, 4.441, 11.634], [1.713, 8.126, 11.805], [7.881, 7.636, 6.105], [1.552, 8.604, 6.448], [7.583, 7.379, 10.878], [4.085, 5.495, 9.79], [4.148, 9.952, 6.28], [9.076, 10.345, 12.97], [4.436, 4.032, 10.352], [2.979, 3.093, 6.35], [3.784, 2.237, 12.309], [3.766, 5.393, 8.172], [9.77, 1.144, 8.537], [4.413, 2.364, 6.581], [7.659, 7.52, 12.516], [8.202, 1.289, 8.941], [6.182, 2.554, 11.505], [1.189, 4.68, 7.932], [5.832, 3.13, 6.273], [2.6, 10.414, 12.218], [2.469, 7.542, 7.312], [9.342, 5.638, 5.384], [1.492, 6.618, 11.213], [3.943, 0.71, 11.782], [9.357, 4.074, 5.831], [6.7, 7.83, 8.297], [0.802, 9.751, 7.311], [0.934, 6.786, 9.728], [0.252, 5.694, 8.793], [4.373, 0.968, 5.733], [9.897, 6.681, 7.792], [2.63, 5.498, 5.849], [7.338, 5.331, 9.271], [3.447, 0.871, 8.734], [8.084, 1.011, 12.405], [0.782, 5.68, 12.252], [5.469, 0.167, 12.093], [10.35, 4.466, 16.143], [7.42, 2.819, 6.553], [1.883, 1.278, 8.551], [7.442, 1.754, 16.272], [0.444, 3.66, 5.743], [4.423, 2.023, 8.17], [1.805, 4.212, 6.475], [0.62, 0.262, 8.551], [8.231, 9.0, 12.734], [3.784, 10.035, 7.873], [9.432, 7.019, 6.252], [6.34, 7.835, 6.719], [6.222, 7.44, 13.255], [9.87, 4.722, 9.682], [6.776, 6.812, 9.598], [3.02, 6.072, 10.924], [8.34, 2.939, 5.145], [7.462, 1.465, 7.486], [2.027, 2.919, 15.096], [3.905, 0.587, 10.201], [4.838, 3.424, 11.822], [8.352, 4.289, 10.056], [10.918, 3.117, 15.367], [3.541, 6.37, 6.898], [8.438, 3.956, 7.229], [7.302, 0.436, 10.006], [2.795, 9.296, 5.575], [6.77, 1.035, 11.489], [5.598, 9.187, 6.155], [10.464, 10.236, 12.144], [0.24, 7.899, 5.708], [1.301, 9.689, 11.493], [8.518, 3.371, 21.665], [9.75, 6.72, 18.097], [2.868, 7.01, 19.57], [4.176, 3.994, 17.683], [8.517, 10.372, 21.666], [4.679, 1.618, 22.162], [1.553, 3.272, 18.009], [2.014, 6.867, 23.257], [8.561, 1.62, 23.622], [11.046, 6.869, 21.863], [11.045, 3.368, 21.865], [8.119, 3.337, 19.687], [3.308, 5.117, 23.633], [2.014, 3.367, 23.258], [1.753, 8.677, 19.722], [9.621, 8.604, 19.904], [9.608, 1.672, 20.097], [8.561, 5.119, 23.62], [7.268, 3.366, 23.252], [4.382, 8.693, 20.007], [9.931, 5.118, 22.15], [3.044, 3.421, 19.369], [5.677, 5.208, 18.422], [8.126, 10.359, 19.631], [0.868, 1.617, 23.678], [1.889, 1.581, 19.843], [3.924, 9.669, 17.668], [6.122, 1.616, 23.683], [9.984, 3.216, 14.031], [9.52, 10.562, 18.174], [2.014, 10.366, 23.258], [0.867, 5.118, 23.679], [3.268, 6.87, 21.676], [7.107, 8.596, 19.832], [5.686, 8.578, 18.328], [7.061, 1.568, 19.674], [10.623, 8.592, 18.052], [11.044, 10.367, 21.867], [4.328, 6.854, 18.135], [10.516, 1.758, 16.268], [5.792, 10.367, 21.87], [7.268, 6.866, 23.251], [3.309, 1.62, 23.634], [6.121, 8.616, 23.683], [5.846, 1.601, 17.761], [9.931, 1.618, 22.15], [9.362, 3.3, 18.131], [3.266, 3.372, 21.675], [8.519, 6.871, 21.665], [8.356, 6.818, 19.587], [4.431, 5.027, 20.034], [3.309, 8.619, 23.632], [4.681, 8.617, 22.16], [9.629, 5.058, 20.035], [3.514, 7.774, 16.315], [6.121, 5.117, 23.683], [8.56, 8.618, 23.62], [6.949, 6.862, 18.023], [2.944, 10.324, 19.432], [10.869, 1.681, 18.471], [0.867, 8.616, 23.68], [5.792, 3.367, 21.87], [5.567, 8.156, 16.235], [7.268, 10.366, 23.252], [9.932, 8.617, 22.15], [4.778, 4.551, 12.967], [4.354, 1.614, 19.292], [6.766, 10.268, 17.885], [5.793, 6.866, 21.868], [4.679, 5.117, 22.162], [3.266, 10.373, 21.676], [1.898, 5.288, 19.464], [4.097, 6.951, 13.11], [6.735, 3.45, 18.049], [1.827, 7.504, 17.465], [3.056, 8.979, 14.844], [9.208, 8.708, 16.516], [3.649, 6.153, 15.127], [7.099, 5.145, 19.884], [10.77, 4.94, 18.222], [7.537, 7.157, 15.675], [1.499, 10.5, 17.808], [0.991, 9.889, 9.906], [8.598, 6.545, 13.425], [4.132, 3.858, 15.341], [9.604, 4.84, 12.958], [2.622, 0.521, 15.839], [8.179, 3.57, 16.403], [4.542, 1.678, 16.19], [6.851, 4.964, 15.932], [9.46, 10.574, 14.461], [8.808, 0.248, 16.254]]}, "notes_on_the_results": {"known_limit": "Where our DFT code holds a lanthanide's 4f shell in the core, it uses pslibrary's PAW files with an added f projector. That projector was set by agreement with VASP, so a repeat in VASP isn't wholly independent. "}, "run_times": ["melt and quench of 2 cells with the learned potential PET-MAD, 64 runs (164 atoms): 2,202 to 6,378 s each on 4 vCPUs (AMD EPYC, Intel Xeon).", "r²SCAN relaxation in our DFT code, 128 runs (164 atoms): 132 to 704 s each on 16 vCPUs (AMD EPYC, Intel Xeon).", "HSE06 single point in our DFT code, 4 runs (164 atoms): 435 to 778 s each on 16 vCPUs (AMD EPYC)."]}